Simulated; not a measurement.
{"material": "amorphous SiO₂/largely crystalline HfO₂ with an oxide layer of 50% Lu and 50% Nd", "family": "dipole layers between amorphous silica and largely crystalline hafnia", "design": {"dopant": "Lu", "codopant": "Nd", "share": 50}, "added_cations_1e14_per_cm2": {"Lu": 3.63, "Nd": 3.63}, "method": "Learned potentials made this structure. NEP89 quenched the two films, and PET-MAD relaxed them, and then, with every mass set to 25 u, melted the middle of the stack at 5000 K, held it at 3200 K for 4.5 ps, cooled it to 1400 K in 9 ps and then to 100 K, and relaxed it. r²SCAN in our DFT code at 500 eV (PAW, Γ point, dipole correction) then relaxed it for up to 12 steps, towards 0.12 eV/Å. Atoms tagged 0 stayed where the potentials put them, and those tagged 2 moved as one body. The undoped stacks' and crystalline oxides' values were calculated beforehand in our DFT code, with the same PAW files. A threshold shift is the vacuum step of a blank, which is the same stack with a layer of HfO₂, less this stack's. The learned potential is poor for open 4f shells, so it melted La in place of Nd, and only the DFT relaxation tells the two apart. There Nd is trivalent, with its 4f electrons held in the core, so their levels are left out of the gap.", "check_against_measurements": "This method missed its check: for six elements, differences between mean shifts were 0.32 V off, where 0.25 was allowed and predicting no change gives 0.44. That supports a large change's direction, and not its size. The other quantities are unchecked. No measured shift was compared for Lu. No measured shift was compared for Nd.", "limits": "There is no silicon channel, gate metal or fixed charge, and the layer was put at the interface by hand. The potentials have no explicit long-range electrostatics. PET-MAD's energies favour large dipoles more than r²SCAN's do, so it probably exaggerates differences between layers. The slab's free faces can set its gap. The melt's height is fixed by an assumed volume for each oxide, which the added thickness mostly repeats.", "note": "This is one small glass. Its step scatters from glass to glass by 0.6 to 1.2 V, depending on the layer, so only the mean of many is a prediction. A state's shares are as our DFT code divides it among the atoms, and another division would give other shares.", "caution": "Some of these results are doubtful; see the notes after them.", "zero_of_the_shifts": "The blank only adds HfO₂ to HfO₂, which should shift nothing, yet its vacuum step lies 0.26 ± 0.05 V from that of the stack with no layer, for an unknown cause. So the zero of these shifts is unsure by about that much, and those from the blank were mostly more negative than the measured ones.", "threshold_shift_of_all_cells_V": {"mean": -0.295, "standard_error": 0.064, "cells": 128, "mean_from_the_stack_with_no_layer": -0.03}, "r2SCAN": {"vacuum_step_hafnia_less_silica_eV": -1.342, "slab_gap_eV": 4.204, "highest_filled_state_shares": {"O": 0.94, "Si": 0.01, "Hf": 0.04, "Lu": 0.01, "Nd": 0.0}, "lowest_empty_state_shares": {"O": 0.42, "Si": 0.0, "Hf": 0.55, "Lu": 0.01, "Nd": 0.03}, "threshold_shift_V": 0.239, "largest_force_left_eV_per_angstrom": 0.097, "dopants": {"Lu": {"effective_coordination_number": 5.01, "oxygen_bond_angstrom": 2.186, "share_of_its_oxygens_on_Si": 0.42, "share_of_its_oxygens_on_Hf": 0.63}, "Nd": {"effective_coordination_number": 5.71, "oxygen_bond_angstrom": 2.397, "share_of_its_oxygens_on_Si": 0.42, "share_of_its_oxygens_on_Hf": 0.63}}, "Si_O_Si_bridges": 41, "oxygens_on_one_Si": 14, "O_O_bonds": 0}, "structure_from_the_learned_potentials": {"cell_angstrom": [10.5, 10.5, 29.0], "elements": "O Si O Si O O Si Si O Si O Si O O O O Si O O O O Si Si O O O Si O O O O O Si O O O O Si O O O O Si O O Si Si Si O O O Si O O Si O O O O O O Si Si O O O O O Si Si Si Si O O O O O Hf O Hf O Hf O O O O Hf O O O Hf O O O Hf Hf O O O O O Hf O O O Hf O O O O O Hf Hf Hf Hf Hf Hf O O Hf O O O O Hf Hf O Hf O O Hf O Hf O O O O Hf Hf Hf O O O O O Lu O Nd O O Lu O Lu O Lu Nd O O O Nd O O O Nd", "tags": "11000111100000111010100001100110101010001001010000001100100111111111110012121112111122121221121111122122122212211212212221221212222211112212121111111111111111111111", "positions_angstrom": [[3.894, 0.125, 18.426], [6.767, 4.092, 10.585], [5.775, 4.204, 5.427], [0.482, 7.724, 6.071], [7.397, 4.171, 7.437], [2.77, 3.551, 9.814], [5.134, 0.096, 10.403], [2.174, 6.818, 13.592], [7.584, 1.736, 13.827], [7.151, 4.893, 5.99], [1.87, 5.605, 8.306], [2.647, 4.184, 8.316], [4.549, 8.046, 6.328], [10.038, 4.964, 7.302], [7.067, 2.85, 9.534], [7.899, 5.28, 10.721], [5.18, 6.388, 9.816], [0.224, 9.252, 5.526], [7.971, 7.653, 9.449], [6.677, 8.81, 7.441], [5.383, 4.817, 10.127], [1.114, 0.074, 5.979], [10.056, 5.0, 5.671], [2.691, 8.866, 8.232], [0.391, 0.531, 7.347], [1.681, 1.402, 10.898], [3.083, 2.231, 10.707], [0.072, 7.45, 7.646], [1.223, 1.496, 5.198], [10.111, 5.94, 9.75], [0.019, 9.96, 11.672], [8.544, 4.627, 5.166], [2.918, 8.313, 9.744], [0.797, 4.043, 5.19], [3.648, 2.505, 12.212], [3.434, 2.932, 5.482], [6.512, 10.078, 9.645], [5.918, 7.465, 6.96], [4.088, 4.281, 7.581], [10.306, 6.548, 5.188], [3.61, 6.864, 9.86], [8.363, 1.619, 7.532], [0.286, 5.98, 8.327], [9.824, 2.938, 14.778], [2.669, 10.062, 6.032], [8.768, 6.6, 10.389], [9.507, 0.617, 8.154], [7.537, 9.067, 8.787], [5.611, 6.534, 8.252], [2.092, 7.518, 6.019], [8.942, 9.605, 8.259], [4.738, 3.371, 6.385], [6.55, 3.396, 11.994], [9.853, 1.115, 9.679], [7.131, 2.637, 7.922], [1.788, 3.089, 7.444], [9.454, 7.544, 11.536], [5.706, 2.26, 7.155], [6.842, 6.506, 6.023], [2.196, 2.572, 19.574], [4.26, 1.365, 9.904], [9.23, 1.809, 13.754], [7.299, 6.588, 16.811], [5.914, 7.253, 10.945], [4.722, 3.558, 14.432], [4.013, 9.344, 10.469], [5.511, 0.251, 11.982], [1.509, 8.215, 10.534], [0.114, 0.988, 11.108], [0.351, 8.38, 11.685], [1.808, 2.898, 5.806], [3.081, 8.616, 6.666], [5.212, 1.005, 14.869], [2.068, 8.969, 23.83], [5.609, 0.152, 20.141], [5.568, 8.967, 23.825], [1.944, 7.587, 19.462], [3.739, 6.331, 19.652], [9.149, 0.206, 20.075], [3.819, 2.569, 23.392], [3.698, 5.151, 18.058], [3.828, 0.761, 16.293], [2.041, 5.291, 13.188], [2.031, 5.189, 20.139], [3.821, 4.039, 22.001], [7.32, 4.038, 22.01], [5.813, 9.324, 18.492], [2.077, 6.526, 23.774], [2.013, 0.115, 20.204], [0.318, 4.042, 22.013], [7.318, 2.565, 23.396], [7.382, 0.333, 17.912], [5.501, 5.376, 20.174], [9.068, 6.525, 23.781], [2.057, 3.889, 17.891], [0.441, 1.407, 19.586], [3.588, 7.577, 13.272], [2.318, 9.618, 16.59], [5.886, 6.067, 16.182], [2.072, 3.718, 23.821], [7.322, 1.312, 21.81], [8.909, 9.282, 18.404], [3.826, 6.567, 21.815], [0.31, 1.316, 21.815], [0.455, 5.174, 17.857], [5.571, 5.156, 22.298], [0.316, 9.287, 22.016], [7.321, 6.565, 21.819], [5.838, 2.715, 19.774], [3.817, 9.287, 22.009], [9.066, 3.716, 23.829], [0.266, 6.219, 19.667], [5.583, 2.18, 13.197], [3.82, 7.818, 23.402], [4.065, 1.715, 19.676], [0.318, 7.82, 23.409], [9.068, 5.157, 22.305], [7.369, 8.66, 19.458], [5.569, 1.273, 23.762], [7.318, 7.817, 23.406], [3.817, 1.312, 21.81], [2.298, 1.412, 15.167], [7.32, 9.284, 22.011], [5.57, 6.523, 23.775], [2.305, 9.345, 18.636], [0.317, 2.569, 23.4], [10.01, 7.629, 18.468], [5.569, 10.401, 22.292], [0.32, 6.568, 21.824], [9.066, 8.968, 23.834], [2.067, 10.404, 22.298], [5.566, 3.715, 23.822], [7.389, 1.345, 19.693], [9.899, 1.923, 12.244], [7.542, 6.01, 18.288], [4.288, 7.988, 18.584], [2.066, 1.277, 23.766], [9.066, 10.405, 22.299], [7.196, 4.485, 19.448], [2.071, 5.158, 22.299], [6.143, 8.503, 14.205], [9.064, 1.274, 23.773], [8.676, 2.8, 19.301], [6.852, 3.682, 17.499], [7.241, 8.213, 16.979], [2.582, 3.428, 14.04], [0.47, 2.314, 17.637], [0.049, 7.269, 16.156], [0.951, 7.835, 13.102], [2.114, 6.966, 15.234], [5.22, 8.506, 12.378], [9.659, 0.401, 14.448], [0.548, 0.55, 16.093], [9.088, 5.229, 20.206], [4.97, 4.104, 16.509], [7.293, 10.128, 15.262], [2.495, 4.09, 16.023], [8.583, 6.048, 15.942], [3.955, 2.415, 17.554], [9.088, 3.743, 16.812], [9.546, 9.33, 16.416], [5.183, 9.671, 16.542], [0.444, 10.307, 18.322], [4.366, 7.735, 15.632]]}, "structure_after_r2SCAN": {"cell_angstrom": [10.5, 10.5, 29.0], "elements": "O Si O Si O O Si Si O Si O Si O O O O Si O O O O Si Si O O O Si O O O O O Si O O O O Si O O O O Si O O Si Si Si O O O Si O O Si O O O O O O Si Si O O O O O Si Si Si Si O O O O O Hf O Hf O Hf O O O O Hf O O O Hf O O O Hf Hf O O O O O Hf O O O Hf O O O O O Hf Hf Hf Hf Hf Hf O O Hf O O O O Hf Hf O Hf O O Hf O Hf O O O O Hf Hf Hf O O O O O Lu O Nd O O Lu O Lu O Lu Nd O O O Nd O O O Nd", "tags": "11000111100000111010100001100110101010001001010000001100100111111111110012121112111122121221121111122122122212211212212221221212222211112212121111111111111111111111", "positions_angstrom": [[3.972, 0.001, 18.305], [6.784, 4.084, 10.584], [5.775, 4.204, 5.427], [0.482, 7.724, 6.071], [7.397, 4.171, 7.437], [2.773, 3.542, 9.805], [5.121, 0.082, 10.356], [2.239, 6.774, 13.583], [7.624, 1.626, 13.741], [7.151, 4.893, 5.99], [1.87, 5.605, 8.306], [2.647, 4.184, 8.316], [4.549, 8.046, 6.328], [10.038, 4.964, 7.302], [7.074, 2.843, 9.531], [7.913, 5.273, 10.702], [5.187, 6.365, 9.81], [0.224, 9.252, 5.526], [7.995, 7.659, 9.45], [6.677, 8.81, 7.441], [5.392, 4.796, 10.131], [1.114, 0.074, 5.979], [10.056, 5.0, 5.671], [2.691, 8.866, 8.232], [0.391, 0.531, 7.347], [1.708, 1.36, 10.848], [3.1, 2.196, 10.65], [0.072, 7.45, 7.646], [1.223, 1.496, 5.198], [10.122, 5.938, 9.752], [0.062, 9.926, 11.661], [8.544, 4.627, 5.166], [2.922, 8.286, 9.733], [0.797, 4.043, 5.19], [3.702, 2.451, 12.137], [3.434, 2.932, 5.482], [6.512, 10.073, 9.63], [5.918, 7.465, 6.96], [4.088, 4.281, 7.581], [10.306, 6.548, 5.188], [3.619, 6.84, 9.857], [8.363, 1.619, 7.532], [0.286, 5.98, 8.327], [9.856, 2.795, 14.774], [2.669, 10.062, 6.032], [8.78, 6.599, 10.392], [9.507, 0.617, 8.154], [7.537, 9.067, 8.787], [5.611, 6.534, 8.252], [2.092, 7.518, 6.019], [8.942, 9.605, 8.259], [4.738, 3.371, 6.385], [6.608, 3.387, 11.996], [9.858, 1.098, 9.677], [7.131, 2.637, 7.922], [1.788, 3.089, 7.444], [9.472, 7.528, 11.551], [5.706, 2.26, 7.155], [6.842, 6.506, 6.023], [2.301, 2.445, 19.458], [4.256, 1.337, 9.819], [9.26, 1.714, 13.706], [7.405, 6.473, 16.65], [5.947, 7.229, 10.918], [4.773, 3.499, 14.341], [4.014, 9.327, 10.441], [5.506, 0.252, 11.93], [1.519, 8.172, 10.525], [0.148, 0.949, 11.084], [0.383, 8.344, 11.693], [1.808, 2.898, 5.806], [3.081, 8.616, 6.666], [5.325, 0.954, 14.821], [2.182, 8.852, 23.677], [5.722, 0.033, 19.993], [5.682, 8.85, 23.673], [2.08, 7.474, 19.353], [3.856, 6.219, 19.496], [9.249, 0.086, 19.932], [3.933, 2.453, 23.239], [3.825, 5.028, 17.926], [3.901, 0.658, 16.182], [2.104, 5.262, 13.126], [2.141, 5.068, 19.972], [3.935, 3.922, 21.848], [7.434, 3.921, 21.858], [5.91, 9.204, 18.358], [2.191, 6.409, 23.622], [2.107, -0.021, 20.064], [0.432, 3.925, 21.861], [7.432, 2.448, 23.244], [7.485, 0.204, 17.751], [5.616, 5.268, 20.027], [9.182, 6.408, 23.629], [2.157, 3.787, 17.789], [0.542, 1.294, 19.444], [3.643, 7.545, 13.254], [2.42, 9.524, 16.449], [5.975, 5.964, 16.042], [2.186, 3.601, 23.669], [7.436, 1.196, 21.658], [9.012, 9.173, 18.259], [3.941, 6.451, 21.663], [0.425, 1.199, 21.663], [0.546, 5.088, 17.709], [5.685, 5.04, 22.146], [0.43, 9.171, 21.864], [7.435, 6.449, 21.667], [5.95, 2.598, 19.638], [3.931, 9.17, 21.857], [9.18, 3.6, 23.677], [0.383, 6.12, 19.524], [5.644, 2.109, 13.136], [3.934, 7.702, 23.25], [4.173, 1.594, 19.537], [0.432, 7.704, 23.257], [9.182, 5.041, 22.153], [7.474, 8.534, 19.3], [5.684, 1.157, 23.609], [7.432, 7.701, 23.253], [3.931, 1.196, 21.658], [2.384, 1.318, 15.03], [7.434, 9.168, 21.859], [5.684, 6.406, 23.623], [2.387, 9.228, 18.484], [0.431, 2.453, 23.247], [10.16, 7.552, 18.346], [5.683, 10.284, 22.14], [0.434, 6.451, 21.672], [9.18, 8.852, 23.681], [2.181, 10.288, 22.146], [5.68, 3.599, 23.67], [7.498, 1.241, 19.535], [9.954, 1.892, 12.219], [7.665, 5.889, 18.128], [4.399, 7.846, 18.388], [2.181, 1.161, 23.614], [9.181, 10.288, 22.147], [7.311, 4.39, 19.314], [2.185, 5.041, 22.147], [6.216, 8.452, 14.116], [9.178, 1.158, 23.62], [8.798, 2.682, 19.152], [6.989, 3.56, 17.362], [7.331, 8.095, 16.807], [2.643, 3.367, 13.955], [0.57, 2.235, 17.519], [0.113, 7.161, 16.059], [0.996, 7.781, 13.102], [2.215, 6.891, 15.221], [5.246, 8.498, 12.334], [9.679, 0.288, 14.356], [0.62, 0.47, 15.953], [9.213, 5.116, 20.056], [5.093, 3.985, 16.406], [7.354, 10.044, 15.206], [2.57, 3.991, 15.927], [8.703, 5.923, 15.802], [4.046, 2.305, 17.444], [9.232, 3.704, 16.76], [9.64, 9.203, 16.279], [5.271, 9.58, 16.425], [0.548, 10.224, 18.163], [4.49, 7.646, 15.553]]}, "notes_on_the_results": {"known_limit": "Where our DFT code holds a lanthanide's 4f shell in the core, it uses pslibrary's PAW files with an added f projector. That projector was set by agreement with VASP, so a repeat in VASP isn't wholly independent. "}, "run_times": ["melt and quench of 2 cells with the learned potential PET-MAD, 64 runs (164 atoms): 2,451 to 6,297 s each on 4 vCPUs (AMD EPYC, Intel Xeon).", "r²SCAN relaxation in our DFT code, 128 runs (164 atoms): 128 to 1,250 s each on 16 vCPUs (AMD EPYC, Intel Xeon).", "HSE06 single point in our DFT code, 4 runs (164 atoms): 422 to 1,020 s each on 16 vCPUs (AMD EPYC, Intel Xeon)."]}